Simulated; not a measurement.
{"formula": "YAl3N4", "space_group": "Cm", "property": "point defect", "of": {"defect": "interstitial Cu"}, "method": {"name": "DD-RSH-CAM supercell at one k-point, with the atoms relaxed from where r²SCAN left them after a search in PBEsol, and corrected for its size", "program": "VASP 6.6.1, with our DFT code for the band gap and the permittivities, and pydefect 0.10.1 for the correction", "known_error": "Only four levels of V to Ni in semiconductors were checked, which were 0.5 eV from measured ones on average and up to 1.2; those tests had no relaxation in the hybrid. This method failed a later check on impurities of many sorts, though it would have passed without the cases in Ge. It missed 6 of 24 measured levels, and we allowed at most a fifth. With each missed one put at a band edge, it was off by 19% of the gap on average, and a guess of mid-gap by 28%. That leaves out 82 more, which it hadn't settled or hadn't been run for. Of the 17 in hosts other than Ge it missed 3, and was off by 14%, against that guess's 25%."}, "notes": ["Charges from +3 to −3 were calculated, in a supercell of 72 atoms whose images lie 9.8 Å apart. There, at one mean-value k-point, away from Γ, VASP relaxed 73 defect structures with PBEsol, and then, with r²SCAN, the best at each charge that the defect held. A relaxation stops, often at its first step in the second functional, once it is predicted to gain under 4 meV more in the first or 8 meV in the second, and that gain is counted. One that runs out of steps may have up to 50 meV left. The size correction (after Kumagai and Oba) uses a static permittivity of 9.6 to 11.5 by axis.", "VASP then relaxed the perfect cell and eight of the defect's structures in DD-RSH-CAM, on the same lattice. The perfect cell's atoms moved by up to 0.01 Å, which gained 0.05 eV, and the defect's structures were given the same moves beforehand. The valence-band top is the perfect cell's highest level, moved by r²SCAN's step from its k-point to the true top. The gap of 4.30 eV is DD-RSH-CAM's by our DFT code on r²SCAN's structure, plus the 0.05 eV by which relaxing widened it at the cell's k-point. DD-RSH-CAM's share of exact exchange falls from 100% at short range to 20% at long range, which is the inverse of the crystal's electronic permittivity, and is half way between at 0.4 Å.", "Only its likeliest places were calculated, so a lower one may have been missed.", "The remaining notes are on the crystal's structure and ground state.", "The gap in r²SCAN is typically 20 to 30% too narrow, by our tests."], "caution": "Some of these results are doubtful; see the notes after them.", "structure": {"cell": {"a": 11.845, "b": 3.27, "c": 5.734, "beta": 118.32}, "sites": [["Y", "2a", 0, 0, 0], ["Al", "2a", 0.236, 0, 0.8851], ["Al", "2a", 0.4981, 0, 0.4855], ["Al", "2a", 0.7509, 0, 0.4139], ["N", "2a", 0.0531, 0, 0.6809], ["N", "2a", 0.3038, 0, 0.2897], ["N", "2a", 0.5733, 0, 0.2668], ["N", "2a", 0.7878, 0, 0.784]], "relaxed_in": "r²SCAN", "starting_structure": "an ordered model of a disordered alloy, made by putting other elements into a structure from the Materials Project or the Crystallography Open Database and relaxing it with the learned potential PET-OMat"}, "values": {"stable_charges": null, "transition_levels": null}, "ground_state": {"method": "r²SCAN", "program": "our DFT code", "energy_above_hull_meV_per_atom": 276, "magnetic_order": "none"}, "notes_on_the_results": {"notes": ["The defect's levels aren't settled, since at a charge of −2 and −3 the whole cell rearranged. Started from the same rearrangement, the perfect supercell gains nothing that matters in PBEsol, so the rearrangement is the defect's own, and reaches too far for this cell. The study goes on without counting those runs of the defect, so none of the numbers below is settled. That leaves no calculated state at a charge of −2, though one there may be stable. It may lie far lower, so any formation energy below may be far too high, and any charge beyond those that were calculated is a guess.", "Its levels in DD-RSH-CAM aren't settled, since not every run finished soundly.", "Counting from the valence-band top, the study from r²SCAN's energies, in HSE06's gap of 3.7 eV, has (+1/−1) at 3.14 eV. That puts (+1/−1) 0.57 eV below HSE06's conduction-band bottom.", "These further numbers aren't settled. States at a charge of −2 and −3 aren't counted, since the whole cell rearranged before the hybrid's own relaxation. A state at a charge of −3 isn't counted, since in the hybrid even the atoms far from the defect moved a long way. If they are counted, then by DD-RSH-CAM's own states, at +3, +2, +1, 0, −1, −2 and −3, (+2/+1) lies 0.22 eV above the valence-band top, (+1/−2) lies 0.72 eV below the conduction-band bottom, (−2/−3) lies 0.64 eV below the conduction-band bottom and the uncounted state at a charge of −3 misses being stable by 1.40 eV.", "No functional gave this defect settled charges or levels, so there are none to compare."]}, "run_times": {"this_property": ["Our DFT code, r²SCAN DFPT permittivity and Born charges with their ground state (8 atoms, 96 k-points, further k-points of its own for the field's response): 7 s on 16 vCPUs (AMD EPYC).", "Our DFT code, RPA@r²SCAN dielectric matrix at one q-point with its ground state (8 atoms, 6 k-points, 877 empty bands, 150 eV screening cutoff): 14 s on 4 vCPUs (AMD EPYC).", "Our DFT code, DD-RSH-CAM single point (8 atoms, 108 k-points): 27 s on 16 vCPUs (AMD EPYC).", "Our DFT code, DD-RSH-CAM's screened stand-in single point with band energies (8 atoms, 108 k-points, bands at 3 k-points): 41 s on 16 vCPUs (AMD EPYC).", "Our DFT code, r²SCAN single point (8 atoms, 96 k-points): 4 s on 4 vCPUs (AMD EPYC).", "Our DFT code, HSE06 single point with band energies (8 atoms, 108 k-points, bands at 3 k-points): 39 s on 16 vCPUs (AMD EPYC).", "Our DFT code, r²SCAN single point with band energies (8 atoms, 225 k-points, bands at 4 k-points): 8 s on 4 vCPUs (AMD EPYC).", "Our DFT code, r²SCAN DFPT Γ-point phonons, permittivity and Born charges with their ground state (8 atoms, 96 k-points, further k-points of its own for the field's response): 10 s on 16 vCPUs (AMD EPYC).", "pydefect, finite-size charge corrections, 84 runs: 2 to 3 s each on 4 vCPUs (AMD EPYC), summing to 2.9 min.", "Its runs, timed or not, include those on the perfect crystal, and the semilocal search for the defect's structures."]}}